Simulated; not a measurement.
{"formula": "Mn3Pd20P6", "space_group": "Fm-3m", "property": "relaxed structure and formation energy", "method": {"name": "r²SCAN", "program": "dft", "known_error": "On magnetic metals in our tests, it missed measured formation enthalpies by 0.08 eV per atom and volumes by 2% on average. Its competing phases and elements may have used one too. Put on one zero, their energies agreed within 0.13 meV per atom in nine of ten, but about one magnetic run in fifty ended in another state."}, "notes": ["A learned potential took the relaxation's first steps, and DFT finished it. No distortion of lower symmetry was looked for, except any that an order of spins or orbitals brings, so the crystal may be unstable against one.", "The hull is built from a list of measured and predicted phases of these elements, in the same method. Most of those were relaxed by a learned potential and then loosely by DFT, which in a few left the potential's cell as it was.", "In our tests the cohesive energies of 22 transition metals missed by 0.4 eV per atom on average, and a compound carries its elements' errors in proportion.", "The states at the Fermi level are averaged over about 0.1 eV.", "A label such as Mn1 counts that element's sites, in the structure's order.", "Our list of phases has no other structure of this formula, so none was compared.", "r²SCAN can give a metal moments that are too large, or that the real one lacks, and can choose the wrong order."], "caution": "Some of these results are doubtful; see the notes after them.", "structure": {"cell": {"a": 11.998}, "sites": [["Mn", "4a", 0, 0, 0], ["Mn", "8c", 0.25, 0.25, 0.25], ["Pd", "32f", 0.3819, 0.3819, 0.3819], ["Pd", "48h", 0, 0.1713, 0.1713], ["P", "24e", 0.2649, 0, 0]], "relaxed_in": "r²SCAN", "before_relaxation": {"source": "a calculated one from the Materials Project", "space_group": "Fm-3m", "cell": {"a": 12.099}, "sites": [["Mn", "4a", 0, 0, 0], ["Mn", "8c", 0.25, 0.25, 0.25], ["Pd", "32f", 0.3814, 0.3814, 0.3814], ["Pd", "48h", 0, 0.171, 0.171], ["P", "24e", 0.2656, 0, 0]]}}, "values": {"formation_energy_eV_per_atom": -0.521, "energy_above_hull_meV_per_atom": 2, "cohesive_energy_eV_per_atom": 4.38, "band_gap_eV": 0.0, "states_at_fermi_level_per_eV_per_atom": 0.29, "unenhanced_sommerfeld_coefficient_mJ_per_K2_per_mol_of_atoms": 0.69, "density_g_per_cm3": 9.53, "volume_Å3_per_atom": 14.89, "magnetic_order": "ferrimagnetic", "kind_of_order_is_decided_in_this_method": false, "net_moment_μB_per_formula_unit": 4.7, "dimensions_of_bonding": 3, "is_polar": false, "nearest_neighbours_Å": {"Pd–P": 2.34, "Mn–Pd": 2.74}, "neighbours": {"Mn1": "12 Pd at 2.91 Å and 6 P at 3.18 Å", "Mn2": "16 Pd (4 at 2.74 and 12 at 3.28 Å)", "Pd1": "3 P at 2.45 Å, 1 Mn at 2.74 Å and 9 Pd (3 at 2.83 and 6 at 2.97 Å)", "Pd2": "2 P at 2.34 Å (147° apart), 9 Pd (1 at 2.67, 4 at 2.91 and 4 at 2.97 Å) and 3 Mn (1 at 2.91 and 2 at 3.28 Å)", "P": "8 Pd (4 at 2.34 and 4 at 2.45 Å) and 1 Mn at 3.18 Å"}, "lowest_mixture_of_other_formulas": [{"formula": "Pd3P", "space_group": "Pnma", "share_of_atoms": 0.464, "formation_energy_eV_per_atom": -0.509, "structure_is_from": "the Materials Project"}, {"formula": "MnPd5P", "space_group": "P4/mmm", "share_of_atoms": 0.461, "formation_energy_eV_per_atom": -0.528, "structure_is_from": "OQMD"}, {"formula": "Mn3PdP2", "space_group": "Pmc2_1", "share_of_atoms": 0.075, "formation_energy_eV_per_atom": -0.579, "structure_is_by_analogy": true}], "energy_above_that_mixture_meV_per_atom": 2}, "notes_on_the_results": {"notes": ["Through its 6 P, Mn1 shares edges with 12 Pd, and corners with 24 Pd. Through its 3 P, Pd1 shares edges with 3 Pd, and corners with 3 Mn and 15 Pd (Pd–P–Pd 76 to 142°). Through its 2 P, Pd2 shares an edge with 1 Mn, and corners with 14 Pd (Pd–P–Pd 76 to 142°).", "The formation energy is relative to antiferromagnetic δ-Mn (lower in r²SCAN than its usual form), fcc Pd (ferromagnetic in r²SCAN, unlike the real metal; the moments lower that metal by about 10 meV per Pd atom) and black P (measured enthalpies usually start from red P or else from white P, which lies higher).", "The relaxed crystal is itself among the listed phases, one from the Materials Project, and the Materials Project or the COD lists a sample in its space group.", "The magnetic order is undecided, since the lowest states are too close to rank with confidence."]}, "run_times": {"relaxation_and_ground_state": ["r²SCAN single point (29 atoms, 3×3×3 k-mesh, spin-polarised): 28 s on 4 vCPUs (AMD EPYC).", "r²SCAN single point, 10 runs (spin-polarised): from 15 s (29 atoms, 5×5×5 k-mesh, light settings) to 1.9 min (58 atoms, 64 k-points, light settings) on 16 vCPUs, summing to 8.1 min.", "r²SCAN relaxation (29 atoms, 5×5×5 k-mesh, spin-polarised, 4 steps): 22 s on 16 vCPUs (AMD EPYC).", "r²SCAN single point with band energies (29 atoms, 6×6×6 k-mesh, bands at 29 k-points, spin-polarised): 75 s on 16 vCPUs (AMD EPYC).", "Together these used 2.6 vCPU-hours."]}}